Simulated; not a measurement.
{"formula": "Mn3NiIr4", "space_group": "Pmmm", "property": "optical response and colour of a metal", "method": {"name": "r²SCAN", "program": "dft", "known_error": "In our tests on 21 metals, its reflectance near 633 nm missed the measured one by 4 percentage points in the median, but by 19 to 28 in copper, TiN and AuAl₂, and in an earlier test by 38 in VN."}, "notes": ["The spectrum is that of independent particles, without local fields or spin–orbit coupling. The free electrons' damping isn't calculated, but taken as 0.1 eV. The transitions between bands are smeared by 0.1 eV, and their lifetimes, which would smooth peaks and dips, are left out.", "A reflectance is a flat surface's at normal incidence, and the colour is that of its mirror reflection in daylight. They and ε are means over polarisations. The film is free-standing and has that mean ε, and the sunlight is AM1.5G. The sphere is far smaller than the wavelength, and a value for a range is a mean over photon energy.", "These are the figures of the magnetic order that is given, and can change much with that order. The plasma energy and colour can be far off if the moments are false.", "The lowest plasmon is taken as the first energy at which ε₁ rises through zero with an ε₂ under 2, or under 5 if that zero is sharp.", "The remaining notes are on the crystal's structure and ground state.", "r²SCAN can give a metal moments that are too large, or that the real one lacks, and can choose the wrong order.", "r²SCAN's large moments on Mn made several metals' volumes over 5% too large in our tests."], "structure": {"cell": {"a": 3.603, "b": 3.833, "c": 7.683}, "sites": [["Mn", "1a", 0, 0, 0], ["Mn", "2r", 0, 0.5, 0.2548], ["Ni", "1c", 0, 0, 0.5], ["Ir", "1f", 0.5, 0.5, 0], ["Ir", "1h", 0.5, 0.5, 0.5], ["Ir", "2s", 0.5, 0, 0.2521]], "relaxed_in": "r²SCAN", "starting_structure": "a calculated one from the Alexandria database"}, "values": {"unscreened_plasma_energy_of_free_electrons_eV": 4.7, "least_unscreened_plasma_energy_over_polarisations_eV": 4.28, "polarisation_of_plasmon_and_onset": "along b", "lowest_plasmon_eV": null, "interband_onset_eV": null, "reflectance_percent": {"450 nm": 67, "550 nm": 64, "633 nm": 62, "650 nm": 62}, "permittivity_at_633_nm": {"ε1": 5.2, "ε2": 39}, "interband_ε2": {"0.5 eV": 93, "0.75 eV": 66, "1 eV": 48, "1.25 eV": 38, "1.5 eV": 34, "2 eV": 39, "3 eV": 26, "5 eV": 6.7}, "colour_CIELAB": {"L*": 84, "a*": -1, "b*": -3, "C*": 3}, "sunlight_absorbed_by_an_opaque_piece_percent": 34, "daylight_through_a_10_nm_film_percent": 10, "width_of_hyperbolic_range_eV": 0.0, "absorption_of_a_small_sphere_in_water_um2_per_um3": {"400 to 700 nm": 7.3, "700 to 1350 nm": 3.5}, "mean_interband_ε2_from_800_to_2500_nm": 53}, "ground_state": {"method": "r²SCAN", "program": "dft", "energy_above_hull_meV_per_atom": 15, "magnetic_order": "ferrimagnetic"}, "notes_on_the_results": {"notes": ["The free electrons' plasma energy is 4.70 eV (4.5 along a, 5.2 along b and 4.3 along c). The plasmon is given for light polarised along b, where the crystal conducts best. That polarisation's ε₁ first rises through zero at 1.55 eV, but with an ε₂ of 31 that is too damped to count as a plasmon. That polarisation has no plasmon up to 24 eV.", "For light polarised along b, the ε₂ of the transitions between bands is already over 1 at 0.3 eV, the lowest energy that is looked at, so no onset is given.", "At 633 nm, depending on the polarisation, it reflects 65% along a, 60% along b and 61% along c, a contrast of 5 points.", "The absorption of a small sphere of it in water has no strong, clear peak between 0.5 and 5 eV, but rises to 70 μm² per μm³ by 5 eV. The sphere's plasmon needs ε₁ near −3.5 and a small ε₂.", "From 1.00 eV to 1.55 eV, ε₁ is negative for one polarisation and positive for another, and that is the widest of several such stretches. But to count as hyperbolic it has to be larger in size than ε₂ in both, and no such range is 0.05 eV wide. Within that stretch it comes nearest at 1.24 eV, where ε is 9.2 + 35i along a, −10 + 39i along b and −5.0 + 44i along c."]}, "run_times": {"this_property": ["r²SCAN single point with independent-particle optics (8 atoms, 880 k-points, 440-point k-mesh for the optics, 144 bands, k·p interpolation between the k-points, spin-polarised): 73 s on 16 vCPUs (AMD EPYC)."]}}